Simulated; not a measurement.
{"formula": "NbRuB3", "space_group": "Cmcm", "property": "relaxed structure and formation energy", "method": {"name": "r²SCAN", "program": "dft", "known_error": "On alloys and other crystals with few anions or none in our tests, it missed measured formation enthalpies by 0.05 eV per atom and volumes by 1.5% on average. Its competing phases and elements may have used one too. Put on one zero, their energies agreed within 0.13 meV per atom in nine of ten, but about one magnetic run in fifty ended in another state."}, "notes": ["A learned potential took the relaxation's first steps, and DFT finished it. No distortion of lower symmetry was looked for, except any that an order of spins or orbitals brings, so the crystal may be unstable against one.", "The hull is built from a list of measured and predicted phases of these elements, in the same method. Most of those were relaxed by a learned potential and then loosely by DFT, which in a few left the potential's cell as it was.", "In our tests the cohesive energies of 22 transition metals missed by 0.4 eV per atom on average, and a compound carries its elements' errors in proportion.", "The states at the Fermi level are averaged over about 0.1 eV.", "A label such as B1 counts that element's sites, in the structure's order.", "The formation energy is relative to bcc Nb, hcp Ru and α-rhombohedral B.", "Our list of phases has no other structure of this formula, so none was compared."], "caution": "Some of these results are doubtful; see the notes after them.", "structure": {"cell": {"a": 3.343, "b": 18.376, "c": 3.068}, "sites": [["Nb", "4c", 0, 0.0736, 0.25], ["Ru", "4c", 0, 0.7993, 0.25], ["B", "4c", 0, 0.375, 0.25], ["B", "4c", 0, 0.4752, 0.25], ["B", "4c", 0, 0.6786, 0.25]], "relaxed_in": "r²SCAN", "before_relaxation": {"source": "a calculated one from the Alexandria database", "space_group": "Cmcm", "cell": {"a": 3.37, "b": 18.519, "c": 3.07}, "sites": [["Nb", "4c", 0, 0.0732, 0.25], ["Ru", "4c", 0, 0.799, 0.25], ["B", "4c", 0, 0.3752, 0.25], ["B", "4c", 0, 0.4752, 0.25], ["B", "4c", 0, 0.6781, 0.25]]}}, "values": {"formation_energy_eV_per_atom": -0.599, "energy_above_hull_meV_per_atom": 0, "cohesive_energy_eV_per_atom": 6.86, "band_gap_eV": 0.0, "states_at_fermi_level_per_eV_per_atom": 0.36, "unenhanced_sommerfeld_coefficient_mJ_per_K2_per_mol_of_atoms": 0.85, "density_g_per_cm3": 7.98, "volume_Å3_per_atom": 9.42, "magnetic_order": "antiferromagnetic", "kind_of_order_is_decided_in_this_method": false, "net_moment_μB_per_formula_unit": 0.0, "dimensions_of_bonding": 3, "is_polar": false, "nearest_neighbours_Å": {"B–B": 1.78, "Ru–B": 2.17, "Nb–B": 2.44}, "neighbours": {"Nb": "12 B (4 at 2.44, 6 at 2.46 and 2 at 2.55 Å), 2 Ru at 2.79 Å and 6 Nb (2 at 3.07, 2 at 3.11 and 2 at 3.34 Å)", "Ru": "7 B (2 at 2.17, 1 at 2.22 and 4 at 2.30 Å), 2 Nb at 2.79 Å and 6 Ru (4 at 2.90 and 2 at 3.07 Å)", "B1": "3 B (2 at 1.82 and 1 at 1.84 Å), 2 Ru at 2.17 Å and 4 Nb at 2.46 Å", "B2": "3 B (2 at 1.78 and 1 at 1.84 Å) and 6 Nb (4 at 2.44 and 2 at 2.46 Å)", "B3": "2 B at 1.82 Å (115° apart), 5 Ru (1 at 2.22 and 4 at 2.30 Å) and 2 Nb at 2.55 Å"}, "lowest_mixture_of_other_formulas": [{"formula": "RuB", "space_group": "P-6m2", "share_of_atoms": 0.4, "formation_energy_eV_per_atom": -0.356, "structure_is_by_analogy": true}, {"formula": "Nb5B12", "space_group": "R-3m", "share_of_atoms": 0.378, "formation_energy_eV_per_atom": -0.719, "structure_is_from": "our own calculations"}, {"formula": "Nb2B3", "space_group": "Cmcm", "share_of_atoms": 0.222, "formation_energy_eV_per_atom": -0.819, "structure_is_from": "the Materials Project"}], "energy_above_that_mixture_meV_per_atom": -3}, "notes_on_the_results": {"notes": ["The relaxed crystal is itself among the listed phases, one from Alexandria.", "The magnetic order is undecided, since the lowest states are too close to rank with confidence. Only some starts reach its moments, and DFT often gives such a metal moments that the real one lacks, so this one's may not be real."]}, "run_times": {"relaxation_and_ground_state": ["The learned potential PET-MAD, first guess at the structure, which DFT may not use (10 atoms): 11 s on 4 vCPUs (Intel Xeon).", "r²SCAN single point, 10 runs (10 atoms): from 10 s (336 k-points, light settings) to 39 s (336 k-points, spin-polarised, light settings) on 4 vCPUs (AMD EPYC), summing to 3.1 min.", "r²SCAN single point, 7 runs (20 atoms, spin-polarised): from 10 s (168 k-points, light settings) to 29 s (240 k-points, light settings) on 16 vCPUs (AMD EPYC), summing to 2.0 min.", "r²SCAN relaxation, 3 runs: from 10 s (10 atoms, 384 k-points, 6 steps) to 75 s (20 atoms, 480 k-points, spin-polarised, 11 steps) on 16 vCPUs (AMD EPYC), summing to 1.7 min.", "r²SCAN single point with band energies (20 atoms, 480 k-points, bands at 230 k-points, spin-polarised): 43 s on 16 vCPUs (AMD EPYC).", "Together these used 83 vCPU-minutes."]}}